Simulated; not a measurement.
{"formula": "Cs5OBrCl2", "space_group": "Immm", "property": "electric field gradients and quadrupole couplings", "method": {"name": "r²SCAN+rVV10", "program": "dft", "known_error": "In our tests on 74 crystals, 83 quadrupole couplings of various elements lay typically 10% from the measured ones, and within 25% four times in five, though small ones can be far off."}, "notes": ["The gradients are for atoms at rest. Vzz is the tensor's principal value of largest size. A coupling is the size of eQVzz/h, for the isotope's tabulated quadrupole moment Q (Stone, IAEA, INDC(NDS)-0833, 2021). A site's number counts its element's sites in the structure's order."], "caution": "The crystal's structure or ground state is in some doubt; see the notes after the results.", "structure": {"cell": {"a": 5.543, "b": 7.87, "c": 16.663}, "sites": [["Cs", "2a", 0, 0, 0], ["Cs", "8l", 0, 0.2548, 0.3761], ["O", "2b", 0, 0.5, 0.5], ["Br", "2d", 0.5, 0, 0.5], ["Cl", "4i", 0, 0, 0.203]], "relaxed_in": "r²SCAN+rVV10", "starting_structure": "a calculated one from the Alexandria database"}, "values": {"sites": {"Cs1": {"Vzz_1e21_V_per_m2": -31.3, "asymmetry": 0.43, "isotope": "133Cs", "quadrupole_coupling_size_MHz": 2.6, "highest_NQR_line_MHz": 0.546}, "Cs2": {"Vzz_1e21_V_per_m2": -15.3, "asymmetry": 0.34, "isotope": "133Cs", "quadrupole_coupling_size_MHz": 1.27, "highest_NQR_line_MHz": 0.269}, "O": {"Vzz_1e21_V_per_m2": -2.75, "asymmetry": 0.01, "isotope": "17O", "quadrupole_coupling_size_MHz": 1.7, "highest_NQR_line_MHz": 0.51}, "Br": {"Vzz_1e21_V_per_m2": 2.43, "asymmetry": 0.21, "isotope": "79Br", "quadrupole_coupling_size_MHz": 18.1, "highest_NQR_line_MHz": 9.13}, "Cl": {"Vzz_1e21_V_per_m2": -1.4, "asymmetry": 0.64, "Vzz_axis": "along c (towards a neighbouring Cs)", "isotope": "35Cl", "quadrupole_coupling_size_MHz": 2.76, "highest_NQR_line_MHz": 1.47}}}, "ground_state": {"method": "r²SCAN+rVV10", "program": "dft", "energy_above_hull_meV_per_atom": 62, "magnetic_order": "none"}, "notes_on_the_results": {"notes": ["By Löwdin's projections, Cl's p orbital along the axis of Vzz holds 1.82 electrons, and the two across it 1.84 each on average. These counts move charge from anions to cations, so they compare only between sites with like neighbours, and to about 0.03 electron. In our tests an imbalance of under 0.2 electron followed the gradient poorly.", "The remaining notes are on the crystal's structure and ground state.", "At its size, the gap in r²SCAN+rVV10 is typically 20 to 40% too narrow, by our tests, and can be under half the real one."]}, "run_times": {"this_property": ["r²SCAN+rVV10 single point with electric field gradients (9 atoms, 120 k-points): 43 s on 4 vCPUs (Intel Xeon).", "r²SCAN+rVV10 single point (9 atoms, 120 k-points): 38 s on 4 vCPUs (Intel Xeon).", "Together these used 5.4 vCPU-minutes."]}}